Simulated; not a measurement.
{"formula": "TaRu6Ga5", "space_group": "Cmmm", "property": "optical response and colour of a metal", "method": {"name": "r²SCAN", "program": "dft", "known_error": "In our tests on 21 metals, its reflectance near 633 nm missed the measured one by 4 percentage points in the median, but by 19 to 28 in copper, TiN and AuAl₂, and in an earlier test by 38 in VN."}, "notes": ["The spectrum is that of independent particles, without local fields or spin–orbit coupling. The free electrons' damping isn't calculated, but taken as 0.1 eV. The transitions between bands are smeared by 0.1 eV, and their lifetimes, which would smooth peaks and dips, are left out.", "A reflectance is a flat surface's at normal incidence, and the colour is that of its mirror reflection in daylight. They and ε are means over polarisations. The film is free-standing and has that mean ε, and the sunlight is AM1.5G. The sphere is far smaller than the wavelength, and a value for a range is a mean over photon energy. The dip is the lowest clear local minimum from 390 to 750 nm, and its place is only rough.", "The lowest plasmon is taken as the first energy at which ε₁ rises through zero with an ε₂ under 2, or under 5 if that zero is sharp. The strongest peak of energy loss can lie far higher. Over 8 eV ε₁ often grazes zero, so the plasmon can be many eV wide, and another zero could have counted. Its energy hasn't been tested against measurement."], "structure": {"cell": {"a": 4.285, "b": 12.778, "c": 6.059}, "sites": [["Ta", "2a", 0, 0, 0], ["Ru", "4l", 0, 0.5, 0.2579], ["Ru", "8n", 0, 0.1701, 0.2517], ["Ga", "2d", 0, 0, 0.5], ["Ga", "4i", 0, 0.3364, 0], ["Ga", "4j", 0, 0.335, 0.5]], "relaxed_in": "r²SCAN", "starting_structure": "a calculated one from the Alexandria database"}, "values": {"unscreened_plasma_energy_of_free_electrons_eV": 4.51, "least_unscreened_plasma_energy_over_polarisations_eV": 4.06, "polarisation_of_plasmon_and_onset": "along a", "lowest_plasmon_eV": 21.26, "interband_onset_eV": null, "reflectance_percent": {"450 nm": 46, "550 nm": 44, "633 nm": 38, "650 nm": 37}, "permittivity_at_633_nm": {"ε1": 10, "ε2": 11}, "dip_in_reflectance": {"wavelength_nm": 730, "reflectance_percent": 35}, "interband_ε2": {"0.5 eV": 54, "0.75 eV": 25, "1 eV": 15, "1.25 eV": 9.7, "1.5 eV": 8.8, "2 eV": 11, "3 eV": 18, "5 eV": 9.9}, "colour_CIELAB": {"L*": 71, "a*": -4, "b*": -4, "C*": 6}, "sunlight_absorbed_by_an_opaque_piece_percent": 48, "daylight_through_a_10_nm_film_percent": 29, "width_of_hyperbolic_range_eV": 0.0, "absorption_of_a_small_sphere_in_water_um2_per_um3": {"400 to 700 nm": 9.3, "700 to 1350 nm": 9.6}, "mean_interband_ε2_from_800_to_2500_nm": 19}, "ground_state": {"method": "r²SCAN", "program": "dft", "energy_above_hull_meV_per_atom": 0, "magnetic_order": "none"}, "notes_on_the_results": {"notes": ["The free electrons' plasma energy is 4.51 eV (4.9 along a, 4.1 along b and 4.5 along c). The plasmon is given for light polarised along a, where the crystal conducts best. That polarisation's ε₁ first rises through zero at 1.46 eV, but with an ε₂ of 8.0 that is too damped to count as a plasmon. The lowest zero that is sharp, or has little loss, is the plasmon at 21.26 eV.", "Up to 8 eV, the mean ε₂ of the transitions between bands has local peaks of 19 at 3.5 eV and 10 at 6.6 eV. For light polarised along a, the ε₂ of the transitions between bands is already over 1 at 0.3 eV, the lowest energy that is looked at, so no onset is given. A clear window, in which it stays under 1 just above the plasmon, is looked for only where the plasmon lies under 5 eV.", "At 633 nm, depending on the polarisation, it reflects 36% along a, 42% along b and 36% along c, a contrast of 6 points.", "Between 0.5 and 5 eV, a small sphere of it in water absorbs with its most prominent peak at 1.39 eV, where its cross-section for each volume is 14 μm² per μm³ and ε is −2.1 + 8.0i for the polarisation that absorbs most. By 5 eV that cross-section has risen further, to 52. The sphere's plasmon needs ε₁ near −3.5 and a small ε₂.", "From 6.72 eV to 7.05 eV, ε₁ is negative for one polarisation and positive for another, and that is the widest of several such stretches. But to count as hyperbolic it has to be larger in size than ε₂ in both, and no such range is 0.05 eV wide. Within that stretch it comes nearest at 6.97 eV, where ε is 0.10 + 9.7i along a, −0.52 + 10i along b and 0.42 + 9.7i along c."]}, "run_times": {"this_property": ["r²SCAN single point with independent-particle optics (12 atoms, 360 k-points, 180-point k-mesh for the optics, 176 bands, k·p interpolation between the k-points): 2.2 min on 4 vCPUs (AMD EPYC)."]}}